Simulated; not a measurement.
{"formula": "La2TiRh4Sb3", "space_group": "P-4m2", "property": "magnetic ground state among collinear orders", "method": {"name": "r²SCAN", "program": "dft", "known_error": "On metals with no moment on V to Ni or in an f shell in our tests, it told rightly whether a magnet has a net moment or is an antiferromagnet in 4 of 7, gave moments to 7 of 18 that have no magnetic order, and made weak magnets' moments several times too large. Its competing phases and elements may have used any of our builds. Put on one zero, their energies agreed within 0.13 meV per atom in nine of ten, but about one magnetic run in fifty ended in another state."}, "notes": ["The moments are spins alone, and a site's is that within a sphere whose radius is about 0.4 of its atom's shortest bond.", "A label such as Rh1 counts that element's sites, in the structure's order.", "The values with spin–orbit coupling rest on a further run, with no atom moved and the spins started along c. All the others leave it out.", "The polarisation is averaged over about 0.1 eV.", "r²SCAN can give a metal moments that are too large, or that the real one lacks, and can choose the wrong order."], "caution": "Some of these results are doubtful; see the notes after them.", "values": {"magnetic_order": "ferromagnetic", "kind_of_order_is_decided_in_this_method": false, "net_moment_μB_per_formula_unit": 1.83, "magnetisation_T": 0.1, "site_moments_μB": {"La": 0.08, "Ti": 0.72, "Rh1": 0.27, "Rh2": 0.29, "Rh3": -0.1}, "spin_polarisation_at_fermi_level_percent": 30, "with_spin_orbit": {"sizes_of_spin_moments_μB": {"Ti": 0.7, "Rh": {"from": 0.1, "to": 0.27}}, "net_spin_moment_μB_per_formula_unit": 1.73}, "without_it_on_the_same_k_points": {"sizes_of_spin_moments_μB": {"Ti": 0.7, "Rh": {"from": 0.1, "to": 0.29}}, "net_spin_moment_μB_per_formula_unit": 1.75}, "list_of_orders": [{"order": "parallel spins", "energy_meV_per_magnetic_atom": 0}, {"order": "spins opposed in none of the Ti–Ti pairs at 4.41 Å, none of the Rh1–Rh1 pairs at 4.41 Å and half of the Rh2–Ti pairs at 5.44 Å", "energy_meV_per_magnetic_atom": 0.3}, {"order": "spins opposed in half of the Ti–Ti pairs at 4.41 Å (0.4 μB on Ti and no moment on Rh)", "energy_meV_per_magnetic_atom": 21}]}, "structure": {"cell": {"a": 4.407, "c": 10.875}, "sites": [["La", "2g", 0, 0.5, 0.2508], ["Ti", "1a", 0, 0, 0], ["Rh", "1c", 0.5, 0.5, 0.5], ["Rh", "1d", 0, 0, 0.5], ["Rh", "2g", 0, 0.5, 0.8725], ["Sb", "1b", 0.5, 0.5, 0], ["Sb", "2g", 0, 0.5, 0.6333]], "relaxed_in": "r²SCAN", "starting_structure": "a calculated one from the Alexandria database"}, "ground_state": {"method": "r²SCAN", "program": "dft", "energy_above_hull_meV_per_atom": 67}, "notes_on_the_results": {"notes": ["By their coarse meshes of k-points, the list's energies can be several meV off.", "The magnetic order is undecided, since the lowest states are too close to rank with confidence. One of them has opposed spins and no net moment, and the values are for another.", "This is the lowest state found from 14 collinear starts. The list's distances and energies, per Ti, are from rougher runs with fewer k-points, on the structure relaxed from parallel spins. With the two compared states relaxed and with the full k-points, the best other state lies 1.6 meV per Ti higher. The list leaves out further states, from +22 up."]}}